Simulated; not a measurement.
{"formula": "Li5TcO6", "space_group": "C2/m", "property": "lattice thermal conductivity", "of": {"temperature_K": 300}, "method": {"name": "the phonons' Boltzmann equation with three-phonon, four-phonon and isotope scattering, and wave-like tunnelling between branches, on forces from r²SCAN", "program": "The DFT code, phono3py 4.13 and FourPhonon 1.3, with our own scripts for the force constants", "known_error": "In our test of r²SCAN near 300 K on 7 crystals with such strongly damped phonons, it was typically a factor of 1.4 from the measured value, and mostly too low."}, "notes": ["The crystal is taken as perfectly ordered, and any mixing of its elements on one kind of site, as in a solid solution, would usually lower the conductivity, and greatly if their masses differ widely.", "The conductivity is a mean over directions, for the perfect lattice as it is at 0 K, whether or not that survives to this temperature.", "The force constants were fitted to the forces in 118 randomly displaced supercells, with Born charges found by perturbation theory with r²SCAN.", "The strongest bonds set the cubic forces' share, which says little of a loosely held atom.", "The carriers' medians are weighted by the heat that each mode carries, and that of the free path needn't be the product of the other two. These medians follow whichever modes still carry the heat, so more scattering can raise them.", "Branches are counted from the lowest at each wavevector.", "The phonons' mesh has 810 wavevectors, and a listed mode's share of the heat is that of all its equivalent wavevectors together. The modes nearest Γ also stand for the longer waves that the mesh misses, so their shares, and those of the lowest frequencies, depend on the mesh.", "Tunnelling between branches is in the conductivity, and is left out of the shares of the heat and of the medians.", "An element's sites are numbered in the order in which the structure lists them.", "Tc is taken as one isotope, and the defects that radioactive decay leaves in a real crystal, which lower its conductivity, are left out.", "Wavevectors q are in the reciprocal axes of the conventional cell.", "The remaining notes are on the crystal's structure and ground state.", "The gap in r²SCAN is typically 20 to 30% too narrow, by our tests."], "caution": "Some of these results are doubtful; see the notes after them.", "values": {"conductivity_W_per_m_K": 4.3, "conductivity_by_axis_W_per_m_K": {"a": 4.4, "b": 4.2, "c": 4.0}, "principal_conductivities_W_per_m_K": [3.9, 4.2, 4.7], "isotopically_pure_conductivity_W_per_m_K": 4.3, "conductivity_in_100_nm_grains_W_per_m_K": 3.5, "conductivity_by_axis_within_one_100_nm_grain_W_per_m_K": {"a": 3.6, "b": 3.5, "c": 3.3}, "frequency_below_which_heat_is_carried_in_100_nm_grains_cm-1": {"50%": 108, "90%": 346}, "percent_of_heat_by_the_lowest_three_branches_in_100_nm_grains": 79, "lattice_thermal_diffusivity_mm2_per_s": 1.2, "isochoric_heat_capacity_MJ_per_m3_K": 3.63, "heat_carriers": {"median_free_path_nm": 14, "median_speed_km_per_s": 4.0, "median_lifetime_ps": 3.5, "percent_of_heat_capacity_that_carries_half_the_heat": 0.79}, "frequency_below_which_heat_is_carried_cm-1": {"50%": 96, "90%": 311}, "percent_of_heat_by_frequency_cm-1": {"0 to 50": 14, "50 to 100": 40, "100 to 150": 27, "150 to 200": 3, "200 to 250": 2, "250 to 300": 3, "300 to 350": 3, "350 to 400": 1, "400 to 450": 1, "450 to 500": 1, "over 500": 4}, "percent_of_heat_by_branch": {"1": 16, "2": 40, "3": 27, "4": 0, "5": 1, "6": 1, "7 to 36": 14}, "modes_that_carry_the_most_heat": [{"branch": 2, "at": "q = (0, 1/5, 1/9)", "equivalent_wavevectors": 4, "frequency_cm-1": 52, "speed_km_per_s": 4.6, "lifetime_ps": 17, "percent_of_heat": 3.0}, {"branch": 3, "at": "q = (0, 0, 1/9)", "equivalent_wavevectors": 2, "frequency_cm-1": 59, "speed_km_per_s": 7.2, "lifetime_ps": 11, "percent_of_heat": 2.9}, {"branch": 3, "at": "q = (1/9, 0, 0)", "equivalent_wavevectors": 2, "frequency_cm-1": 59, "speed_km_per_s": 7.2, "lifetime_ps": 11, "percent_of_heat": 2.9}, {"branch": 2, "at": "q = (1/9, 1/5, 0)", "equivalent_wavevectors": 4, "frequency_cm-1": 50, "speed_km_per_s": 4.5, "lifetime_ps": 17, "percent_of_heat": 2.8}, {"branch": 2, "at": "q = (0, 1/5, 0)", "equivalent_wavevectors": 2, "frequency_cm-1": 35, "speed_km_per_s": 4.4, "lifetime_ps": 27, "percent_of_heat": 2.8}, {"branch": 3, "at": "q = (0, 1/5, 0)", "equivalent_wavevectors": 2, "frequency_cm-1": 56, "speed_km_per_s": 7.1, "lifetime_ps": 9.5, "percent_of_heat": 2.4}, {"branch": 1, "at": "q = (1/9, 0, −1/9)", "equivalent_wavevectors": 2, "frequency_cm-1": 41, "speed_km_per_s": 4.4, "lifetime_ps": 21, "percent_of_heat": 2.0}, {"branch": 2, "at": "q = (1/9, 0, −1/9)", "equivalent_wavevectors": 2, "frequency_cm-1": 43, "speed_km_per_s": 4.7, "lifetime_ps": 18, "percent_of_heat": 1.9}], "heat_capacity_weighted_anharmonic_linewidth_percent_of_frequency": 4.9, "that_linewidth_without_four_phonon_scattering_percent": 2.2, "cubic_forces_at_classical_thermal_displacements_percent_of_harmonic": 20, "four_phonon_percent_of_heat_carrying_phonons_scattering": 13, "tunnelling_percent_of_conductivity": 15}, "structure": {"cell": {"a": 5.005, "b": 8.648, "c": 4.977, "beta": 109.93}, "sites": [["Li", "2a", 0, 0, 0], ["Li", "4g", 0, 0.3244, 0], ["Li", "4h", 0, 0.1669, 0.5], ["Tc", "2d", 0, 0.5, 0.5], ["O", "4i", 0.2713, 0, 0.728], ["O", "8j", 0.2312, 0.3463, 0.7341]], "relaxed_in": "r²SCAN", "starting_structure": "a calculated one from the Open Quantum Materials Database"}, "ground_state": {"method": "r²SCAN", "program": "dft", "energy_above_hull_meV_per_atom": 0, "magnetic_order": "none"}, "notes_on_the_results": {"notes": ["The direction of the lowest principal value lies 17° from c.", "The conductivity would be 17% higher without four-phonon scattering, and 1% higher in the relaxation-time approximation.", "Our own correction for the longest sound waves, which phono3py's mesh samples poorly, gives 12% of the conductivity.", "The grains' walls are taken to scatter every phonon. The conductivity in grains includes 0.63 W/(m K) of tunnelling, which was calculated again with the walls' scattering added to the modes' widths. The values by axis within one grain include tunnelling.", "Tunnelling isn't calculated again for the mean values without four-phonon scattering and with one isotope of each element, but is held at 0.63 W/(m K).", "By the fitted force constants, the lowest optical mode at Γ is 175 cm⁻¹, with 87% of its kinetic energy on Li (74% on Li1 and 11% on Li3); and the lowest mode of the waves that double the cell, at q = (0, 0, 1/2), is 99 cm⁻¹, moving the atoms mostly along b, with 57% of its kinetic energy on Tc and 35% on O (22% on O2 and 12% on O1). A mode can be low because its atoms are heavy, so these shares needn't show which atom is held most loosely.", "At 300 K its phonons are strongly damped. Heat then also shifts their frequencies, which is left out, and can change the value by a third or more.", "A separate calculation of its harmonic spectrum, by frozen waves, found no imaginary mode at its own wavevectors."]}, "run_times": {"this_property": ["Drawing of randomly displaced supercells: 2 s on 4 vCPUs (AMD EPYC).", "r²SCAN single point, 94 runs: from 5 s (60 atoms, 12 k-points) to 33 s (60 atoms, 45 k-points) on 16 vCPUs, summing to 17 min.", "r²SCAN single point, 28 runs: from 10 s (36 atoms, 16 k-points) to 24 s (36 atoms, 24 k-points) on 4 vCPUs, summing to 7.0 min.", "r²SCAN DFPT permittivity and Born charges with their ground state (12 atoms, 160 k-points, further k-points of its own for the field's response): 36 s on 16 vCPUs (Intel Xeon).", "phono3py and FourPhonon, phonon Boltzmann transport with three-phonon scattering and randomly sampled four-phonon processes, after a fit of force constants to given forces (12 atoms, 810 three-phonon q-points): 8.8 min on 16 vCPUs (AMD EPYC).", "Together these used 7.4 vCPU-hours."]}}